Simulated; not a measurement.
{"formula": "WSe2", "space_group": "P6_3/mmc", "property": "the gap in a hybrid made for molecules, with unscreened exchange at long range", "method": {"name": "a long-range corrected hybrid, starting from the crystal as relaxed in r²SCAN+rVV10", "program": "dft", "settings": {"hybrid": "CAM-B3LYP"}, "run_in": "CAM-B3LYP", "as_run": ["The DFT code calculated the crystal as relaxed in r²SCAN+rVV10, with no atom moved, in CAM-B3LYP, which has 19% exact exchange at short range and 65% at long range, with parameters fitted to molecules."], "in_general": "CAM-B3LYP (Yanai et al., 2004) and LC-ωPBE (Vydrov and Scuseria, 2006) lack a crystal's screening. Spin–orbit coupling and zero-point motion are left out. Allowing for those, in our tests CAM-B3LYP's gaps were 1 to 3 eV too wide in semiconductors and main-group oxides, and LC-ωPBE's 4 to 5, reaching 5 and 7 with partly filled d shells. CAM-B3LYP was within about 1 eV in alkali halides and alkaline-earth fluorides. The DFT code gives the levels and the moments. Our own scripts find the band edges, taking levels between the k-mesh's points from a like hybrid of shorter range."}, "notes": ["The DFT code calculated the crystal as relaxed in r²SCAN+rVV10, with no atom moved, in CAM-B3LYP, which has 19% exact exchange at short range and 65% at long range, with parameters fitted to molecules."], "structure": {"cell": {"a": 3.3, "c": 13.149}, "sites": [["W", "2c", "1/3", "2/3", 0.25], ["Se", "4f", "1/3", "2/3", 0.6233]], "relaxed_in": "r²SCAN+rVV10", "starting_structure": "a measured one from the Crystallography Open Database"}, "values": {"band_gap_by_CAM-B3LYP_in_eV": 3.86}, "notes_on_the_results": {"notes": ["Band gap (CAM-B3LYP): 3.86 eV, indirect, from Γ to a point near k = (0.18, 0.18, 0). The least direct gap is 4.19 eV, at K. r²SCAN+rVV10's own gap is 1.12 eV, and its least direct gap is 1.61 eV. Here k is in the reciprocal axes of the conventional cell."]}, "run_times": {"this_calculation": ["CAM-B3LYP single point (6 atoms, 128 k-points): 17 s on 16 vCPUs (AMD EPYC).", "The DFT code, double-range-separated hybrid single point with band energies (6 atoms, 128 k-points, bands at 3 k-points): 21 s on 16 vCPUs (AMD EPYC).", "Together these used 10 vCPU-minutes."]}}